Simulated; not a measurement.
{"formula": "Mg3Sb2", "space_group": "P-3m1", "property": "infrared spectrum", "method": {"name": "r²SCAN+rVV10, from the harmonic vibrations at Γ and the Born charges, with the response to a field in r²SCAN", "program": "dft", "known_error": "In our tests of r²SCAN on 200 measured infrared and Raman lines of 41 crystals, half of the frequencies were within 1.6% and nine in ten within 7%, soft ones worst, but no intensity was compared with a measurement."}, "notes": ["By symmetry, the optical modes are 2A1g + 2Eg, seen in Raman spectra alone; and 2A2u + 2Eu, seen in infrared spectra alone.", "The lines are at their harmonic, transverse frequencies. Stability away from Γ wasn't calculated. Intensities are areas, averaged over directions and for a mole of the formula as it's written. A relative one has the largest as 100, and is null where symmetry forbids the line. Brackets give the direction of the field that is absorbed. Only the main shares of the kinetic energy are given. A line with no motion named may still stretch bonds.", "The values leave out spin–orbit coupling.", "The remaining notes are on the crystal's structure and ground state.", "A real form can lie above another if it is made at high pressure or temperature. DFT can also misrank two forms, as r²SCAN puts rutile above anatase, and hcp Co above bcc.", "Without spin–orbit coupling, a narrow gap in r²SCAN+rVV10 of a compound of Sb, Te, Hg or Tl can be too wide as well as too narrow.", "With spin–orbit coupling a gap in r²SCAN+rVV10 is usually too narrow, so it needn't be nearer the real one than the gap without."], "caution": "Some of these results are doubtful; see the notes after them.", "structure": {"cell": {"a": 4.554, "c": 7.216}, "sites": [["Mg", "1a", 0, 0, 0], ["Mg", "2d", "1/3", "2/3", 0.3666], ["Sb", "2d", "1/3", "2/3", 0.7721]], "relaxed_in": "r²SCAN+rVV10", "starting_structure": "a measured one from the Crystallography Open Database"}, "values": {"infrared_active_lines": 4, "strongest_line_cm-1": 122, "its_intensity_km_per_mol": 855, "total_intensity_km_per_mol": 2419, "highest_polar_longitudinal_frequency_cm-1": 269, "lines": [{"frequency_cm-1": 78, "symmetry": "Eg", "relative_intensity": null, "raman_active": true, "kinetic_energy": "Sb 91%"}, {"frequency_cm-1": 122, "symmetry": "Eu (⊥ c)", "relative_intensity": 100, "raman_active": false, "kinetic_energy": "Mg 93%", "motion": "stretches Mg–Sb"}, {"frequency_cm-1": 123, "symmetry": "A1g", "relative_intensity": null, "raman_active": true, "kinetic_energy": "Sb 99%"}, {"frequency_cm-1": 147, "symmetry": "A2u (∥ c)", "relative_intensity": 91, "raman_active": false, "kinetic_energy": "Mg 80%, Sb 20%", "motion": "stretches Mg–Sb"}, {"frequency_cm-1": 223, "symmetry": "A1g", "relative_intensity": null, "raman_active": true, "kinetic_energy": "Mg 99%"}, {"frequency_cm-1": 231, "symmetry": "Eu (⊥ c)", "relative_intensity": 89, "raman_active": false, "kinetic_energy": "Mg 84%, Sb 16%"}, {"frequency_cm-1": 250, "symmetry": "Eg", "relative_intensity": null, "raman_active": true, "kinetic_energy": "Mg 91%"}, {"frequency_cm-1": 253, "symmetry": "A2u (∥ c)", "relative_intensity": 2, "raman_active": false, "kinetic_energy": "Mg 97%"}]}, "ground_state": {"method": "r²SCAN+rVV10", "program": "dft", "energy_above_hull_meV_per_atom": 7, "magnetic_order": "none"}, "notes_on_the_results": {"notes": ["The second strongest line, at 147 cm⁻¹, is 91% as strong as the strongest, so a small error could make them change places.", "The Born charges, as means over directions and each element's atoms, are 2.21 for Mg and −3.31 for Sb.", "The remaining notes are on the crystal's structure and ground state.", "The crystal lies 7 meV per atom above another structure of this formula, one from the Materials Project in space group Ia-3."]}, "run_times": {"this_property": ["r²SCAN+rVV10 finite-difference Γ-point phonons with their ground state (5 atoms, 144 k-points): 12 s on 16 vCPUs (AMD EPYC).", "r²SCAN DFPT permittivity and Born charges with their ground state (5 atoms, 144 k-points, 1,152-point k-mesh for the density and further k-points of its own for the field's response): 1.8 min on 4 vCPUs (AMD EPYC).", "Together these used 10 vCPU-minutes."]}}